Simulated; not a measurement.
{"formula": "HfRh3", "space_group": "Pm-3m", "property": "relaxed structure and ground state", "method": {"name": "vdW-DF3-opt2", "program": "VASP 6.6.1", "in_general": "The crystal is relaxed with density functional theory in VASP, a plane-wave PAW code, using vdW-DF3-opt2, a nonlocal van der Waals functional, with spin. DFT starts from a learned potential's guess (PET-MAD or PET-OMat) where that lies near the starting structure, and from the starting structure too where the guess goes far. A few collinear magnetic orders are tried wherever a moment survives, and the relaxation keeps the starting symmetry unless such an order lowers it. All this is at 0 K, for perfectly ordered crystals, without zero-point energy, spin–orbit coupling or a Hubbard U. VASP gives the energies, forces and stresses, and our own optimiser moves the atoms and the cell, with the stress corrected for the finite cutoff."}, "values": {"volume_Å3_per_atom": 15.0, "density_g_per_cm3": 13.48, "formation_energy_eV_per_atom": -0.753, "band_gap_eV": 0.0, "magnetic_order": "none"}, "structure": {"cell": {"a": 3.915}, "sites": [["Hf", "1a", 0, 0, 0], ["Rh", "3c", 0, 0.5, 0.5]], "relaxed_in": "vdW-DF3-opt2", "starting_structure": "a measured one from the Crystallography Open Database", "before_relaxation": {"space_group": "Pm-3m", "cell": {"a": 3.911}, "sites": [["Hf", "1a", 0, 0, 0], ["Rh", "3c", 0, 0.5, 0.5]]}}, "measured": ["Measured at an unlisted temperature: a = 3.911 Å (Transactions of the American Institute of Mining, Metallurgical and Petroleum Engineers 215, 976, 1959; COD 1537856). The relaxed volume is 0.3% larger."], "notes_on_the_results": {"notes": ["Relaxed HfRh₃: space group Pm-3m, 4 atoms in the primitive cell, 15.00 Å³ per atom, 13.48 g/cm³", "Neighbours: Hf has 12 Rh at 2.77 Å [cuboctahedron]. Rh has 4 Hf at 2.77 Å and 8 Rh at 2.77 Å [cuboctahedron]. The shortest Hf–Hf distance is 3.91 Å.", "Formation energy: −0.753 eV per atom, from hcp Hf (space group P6_3/mmc) and fcc Rh (space group Fm-3m).", "Magnetism: no moments. No lower state came from starting with parallel spins.", "Band gap (vdW-DF3-opt2): none, so it is a metal. The density of states at the Fermi level, averaged over about 0.1 eV, is 0.87 per eV per atom."]}, "run_times": {"this_calculation": ["VASP, vdW-DF3-opt2 single point, 3 runs (4 atoms, light settings): from 18 s (5×5×5 k-mesh, spin-polarised) to 41 s (500 k-points) on 16 vCPUs, summing to 85 s.", "The learned potential PET-OMat, finite-difference Hessian to precondition DFT's relaxation, 2 runs (4 atoms): 6 to 7 s each on 4 vCPUs (AMD EPYC).", "VASP, vdW-DF3-opt2 relaxation, 2 runs (4 atoms, 3 steps): 41 s (500 k-points) and 1.7 min (2,048 k-points) on 16 vCPUs.", "VASP, vdW-DF3-opt2 single point with band energies (4 atoms, 686 k-points, bands at 85 k-points): 45 s on 16 vCPUs (AMD EPYC).", "Together these used 73 vCPU-minutes."]}}